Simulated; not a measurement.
{"formula": "CsTlZnCl4", "space_group": "P2_1/m", "property": "refractive index and optical absorption", "method": {"name": "r²SCAN with spin–orbit coupling, by independent particles, with the shift that would give HSE06's gap without the coupling, and without excitons, local fields or phonons", "program": "dft", "known_error": "In our tests it missed 15 measured gaps of compounds of Tl, Pb or Bi by 0.4 eV on average, mostly too low, and eight refractive indices were 4% too high."}, "notes": ["Each transition is smeared by 0.1 eV, which limits how well an onset is placed.", "In our tests on five halides of Tl or Pb, HSE06's gap with the coupling was 0.4 to 1.0 eV narrower than the measured one.", "The remaining notes are on the crystal's structure and ground state.", "Without spin–orbit coupling, the gap in r²SCAN+rVV10 of a halide of Tl or Pb is typically about 10% too narrow.", "With spin–orbit coupling a gap in r²SCAN+rVV10 is usually too narrow, so it needn't be nearer the real one than the gap without."], "structure": {"cell": {"a": 6.401, "b": 7.076, "c": 9.503, "beta": 105.54}, "sites": [["Cs", "2e", 0.2535, 0.25, 0.3994], ["Tl", "2e", 0.6647, 0.25, 0.9785], ["Zn", "2e", 0.1148, 0.25, 0.7825], ["Cl", "2e", 0.1707, 0.25, 0.0304], ["Cl", "2e", 0.7617, 0.25, 0.6628], ["Cl", "4f", 0.2785, -0.0097, 0.7252]], "relaxed_in": "r²SCAN+rVV10", "starting_structure": "a calculated one from the Alexandria database"}, "values": {"refractive_index_at_long_wavelengths": 1.82, "electronic_permittivity": 3.32, "refractive_index_at_589_nm": 1.86, "refractive_index_at_589_nm_by_polarisation": {"along b": 1.83, "at 5° from c": 1.87, "nearly perpendicular to the bc plane": 1.88}, "birefringence_at_long_wavelengths": 0.039, "birefringence_at_589_nm": 0.045, "abbe_number": 29, "onset_of_direct_absorption_at_1_per_μm_eV": 4.5, "onset_above_band_gap_eV": 0.06, "onset_of_direct_absorption_at_10_per_μm_eV": 4.95, "direct_absorption_at_589_nm_per_μm": 0, "efficiency_of_an_ideal_solar_cell_0.5_μm_thick_by_direct_absorption_percent": 0.0}, "ground_state": {"method": "r²SCAN+rVV10", "program": "dft", "energy_above_hull_meV_per_atom": 0, "magnetic_order": "none"}, "notes_on_the_results": {"notes": ["Every transition is moved up by 0.53 eV, which without the coupling would make the least direct gap 4.83 eV, as in HSE06. The coupling narrows r²SCAN's least direct gap by 0.36 eV, to 3.94 eV, which the shift makes 4.47 eV. It narrows r²SCAN's band gap by 0.35 eV, and the same change turns the 4.79 eV in HSE06 into 4.44 eV.", "Some polarisation reaches 1 per μm at 4.47 eV, and at 4.71 eV all of them do, a spread of 0.24 eV. The first polarisation lies along a and the last perpendicular to the ab plane, 89° apart.", "Up to 11 eV, the mean ε₂, smoothed by 0.1 eV, has peaks of 3.0 at 6.3 eV, 3.6 at 7.2 eV and 3.9 at 9.3 eV.", "Without the coupling, by the same functional and shift, absorption would reach 1 per μm at 4.83 eV, which is 0.04 eV above its band gap of 4.79 eV; the spread between polarisations would be 0.79 eV; the index at 589 nm would be 1.85; the Abbe number would be 31.2; a film's efficiency would be 0.0%."]}, "run_times": {"this_property": ["r²SCAN single point, 2 runs (14 atoms): 15 s (24 k-points) and 32 s (90 k-points) on 4 vCPUs (Intel Xeon).", "r²SCAN single point with band energies, 2 runs (14 atoms, 24 k-points): 7 s (bands at 39 k-points) and 8 s (bands at 72 k-points) on 16 vCPUs (AMD EPYC).", "r²SCAN single point with band energies (14 atoms, 24 k-points, bands at 30 k-points): 28 s on 4 vCPUs (Intel Xeon).", "HSE06 single point with band energies (14 atoms, 12 k-points, bands at 7 k-points): 14 s on 16 vCPUs (AMD EPYC).", "r²SCAN+SOC single point with band energies (14 atoms, 24 k-points, with a search for the band edges over many further k-points): 20 s on 16 vCPUs (AMD EPYC).", "r²SCAN+SOC single point with independent-particle optics (14 atoms, 72 k-points, 576-point k-mesh for the optics, 270 bands): 14 min on 16 vCPUs (Intel Xeon).", "r²SCAN single point with independent-particle optics (14 atoms, 72 k-points, 576-point k-mesh for the optics, 135 bands): 41 s on 16 vCPUs (AMD EPYC).", "r²SCAN single point with independent-particle optics (14 atoms, 40 k-points, 135 bands, k·p interpolation between the k-points): 1.9 min on 4 vCPUs (Intel Xeon).", "Together these used 4.3 vCPU-hours."]}}